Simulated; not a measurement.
{"property": "XPS core-level shifts at a defect", "host": "monoclinic HfO₂", "formula": "HfO2", "space_group": "P2_1/c", "defect": "a vacancy of O", "symbol": "v_O(0)", "charge": 0, "series": ["Core-level shifts of the host's atoms around native defects in monoclinic HfO₂"], "method": "Every value is calculated by DFT, and not measured, in the plane-wave PAW program VASP 6.6.1. The cell has 144 sites, on a lattice from r²SCAN in our DFT code, with one mean-value k-point, a cutoff of 410 eV and the PAW files Hf_sv_GW and O. The start is the lowest state of this charge in an earlier search of many sites, shapes and spins, in r²SCAN and HSE06. Its relaxation is in the meta-GGA r²SCAN, as a closed shell. That state's bonds, charges and core levels are used to choose at most three atoms, within 5.5 Å of the defect. On that structure, r²SCAN, the screened hybrid HSE06 and the GGA PBEsol give each one's binding energy as the difference of two total energies (ΔSCF), without and with a whole core hole. Its electron leaves the cell, the valence electrons relax, and the atoms and the other core electrons are held. The hole has no spin, and there is no spin–orbit coupling. Such an energy holds a constant of the PAW file, so only its shift is given, from a reference in the same supercell. Our own code aligns each cell with the perfect one by its far atoms' core levels, and takes out the potential of a charged defect's images, as Kumagai and Oba's point charges (Phys. Rev. B 89, 195205) in the crystal's calculated static permittivity. Bader charges are from critic2, with the smooth valence density summed in the whole density's basins, so they can differ from all-electron ones. The warm-ups start from neutral atoms' density, which in a charged cell draws a harmless warning from VASP's mixer (BRMIX).", "definitions": "A positive shift is to a higher binding energy. It's that between two peaks of one sample, with one Fermi level, in the limit of few defects. A defect that moves the Fermi level also moves all the peaks together, which isn't counted. A charged defect's own potential is counted, with no screening by free carriers or by a nearby defect of the other sign. The initial-state part is from the Kohn–Sham core level in the ground state, and the screening part is the rest, which is negative where the electrons screen the hole better than at the reference. The final state is the one that an SCF with a closed shell reached, and there are no satellites, widths or intensities. Few atoms lie beside a dilute defect, so a shift doesn't show that its peak could be seen. A small v is a vacancy.", "lab_check": "This method missed its lab check, whose mark was a mean miss of 25%. On 36 shifts of a host's atom with one or two known bonds changed, r²SCAN's mean miss was 0.63 eV, or 56% of the measured shifts' mean size (59% in HSE06 and 52% in PBEsol). Of the 34 that were measured at 0.3 eV or more, it gave 33 the right sign and 1 almost no shift, but it gave the smaller shift of Si–H in silicon the wrong sign. All are lines of O, C, Si, Ge or As, so no metal's line was checked, and none was measured at a lone defect in a bulk crystal. They are of the same bond at a surface, at an interface or in a film, where its strain, screening and charge differ. Our shift was too large in 13 of the 14 where our defect was charged (mostly O–H), and too small in 15 of the 22 where it was neutral. On 6 shifts between two forms of a guest, mostly in heavily doped or implanted samples, r²SCAN's mean miss was 2.55 eV (89%), with every sign right. Most of that miss is from two shifts in SiO₂ between forms of opposite charge, which it made about 2.5 times too large.", "known_error": "In our tests in r²SCAN, a cell about twice as large moved 35 shifts at 16 charged defects by a mean 0.02 eV (1.5% of their mean size) and at most 0.08, and 12 shifts at 6 neutral ones by a mean 0.04 eV (6%) and at most 0.15, at a deep defect in silicon. A cutoff of 600 eV with harder PAW files for the light elements moved 20 shifts by a mean 0.01 eV (0.7%). Like atoms' core levels in the perfect cells differ by up to 0.04 eV, and mostly by under 0.01, so a shift of under 0.1 eV means little. Searching 61 defects again, with three times the random moves, found a lower state at 7 of their 183 stable charges (4%).", "notes": ["Any electrons in the empty site are counted in its neighbours' Bader charges, and can be shared out unevenly among like atoms, so only their sum is reliable.", "In our tests on a few gas molecules, this PAW file for Hf, with its frozen core, made Hf 4f shifts from the HfO₂ molecule's line about 0.3 eV (19%) larger than all-electron ΔSCF's in PySCF."], "lines": [{"line": "Hf 4f", "atom": "Hf2", "which": "the Hf whose bonds the defect changes most, or one of several such, which is on or near a site of its own, 2.1 Å from the nearest part of the defect", "neighbours_in_r²SCAN": "6 O at 2.04 to 2.23 Å", "Bader_charge_in_r²SCAN_e": 2.03, "against": "the line of Hf in the perfect crystal", "shift_eV": {"r²SCAN": -0.7, "HSE06": -0.72, "PBEsol": -0.59}, "agreement_between_methods": "The three methods agree on the sign. They span 0.13 eV, or 19% of their mean size.", "parts_in_r²SCAN_eV": {"initial_state": -0.28, "screening": -0.42}, "alignment_and_images_included_in_r²SCAN_eV": -0.04, "reference_sites_in_r²SCAN": [{"neighbours": "7 O at 2.04 to 2.25 Å", "Bader_charge_e": 2.65}]}, {"line": "O 1s", "atom": "O5", "which": "of the O at and around the defect, the one with the largest initial-state shift, which is on or near a site of its own, 2.5 Å from the nearest part of the defect", "neighbours_in_r²SCAN": "4 Hf at 2.11 to 2.29 Å", "Bader_charge_in_r²SCAN_e": -1.37, "against": "the line of O on the same kind of site in the perfect crystal", "shift_eV": {"r²SCAN": 0.07, "HSE06": 0.07, "PBEsol": 0.08}, "shift_from_the_mean_line_of_all_its_sites_eV": {"r²SCAN": 0.32, "HSE06": 0.32, "PBEsol": 0.32}, "agreement_between_methods": "The three methods agree that it's within 0.1 eV of zero. They span 0.01 eV.", "parts_in_r²SCAN_eV": {"initial_state": 0.18, "screening": -0.11}, "alignment_and_images_included_in_r²SCAN_eV": -0.04, "reference_sites_in_r²SCAN": [{"is_this_atom's": true, "share": 0.5, "neighbours": "4 Hf at 2.14 to 2.25 Å", "Bader_charge_e": -1.35, "shift_from_the_mean_eV": 0.24}, {"share": 0.5, "neighbours": "3 Hf at 2.04 to 2.14 Å", "Bader_charge_e": -1.29, "shift_from_the_mean_eV": -0.24}]}], "structure_in_r²SCAN": {"shape": "A 4-fold site of O is empty. The empty site of O is of kind 1 of 2, which has 4 Hf at 2.14 to 2.25 Å in the perfect crystal.", "largest_force_eV_per_Å": 0.03, "triplet_above_the_closed_shell_at_this_structure_and_k_point_eV": 1.59, "nearest_and_most_shifted_atoms": {"columns": "atom, x, y and z (Å from the defect's middle), Bader charge (e), and initial-state shift (eV; Hf 4f and O 1s) from its own site in the perfect crystal, or for one of the defect's own atoms from its reference", "rows": ["Hf1 0.632 -1.469 1.406 +2.38 -0.11", "Hf2 -1.558 1.103 0.979 +2.03 -0.28", "Hf3 -1.146 -1.038 -1.618 +2.43 -0.30", "Hf4 1.083 1.557 -1.203 +2.49 -0.11", "O5 -0.464 -2.460 -0.214 -1.37 +0.18", "O6 -2.298 0.467 -0.910 -1.31 +0.09", "O7 0.422 0.071 -2.556 -1.37 +0.09", "O8 -0.426 0.082 2.576 -1.37 +0.13", "O9 -0.486 2.648 -0.223 -1.36 +0.05", "O10 2.354 -0.383 1.687 -1.30 -0.01", "O11 1.823 2.204 0.693 -1.30 +0.02", "O12 2.781 0.448 -0.909 -1.30 +0.03", "O13 -2.755 -0.385 1.701 -1.29 -0.01", "O14 1.826 -2.977 0.691 -1.30 -0.04", "O15 -0.928 -2.593 2.387 -1.35 +0.02", "O16 -0.917 2.595 2.394 -1.35 -0.03"]}, "primitive_cell_Å": ["5.1136 0.0000 -0.0068", "0.0000 5.1816 0.0000", "-0.8647 0.0000 5.2237"], "supercell_matrix": [[-1, 2, -1], [1, 2, 1], [2, -1, -1]], "nearest_image_Å": 12.4}, "run_times": ["r²SCAN relaxation in VASP, with core levels, a triplet's single point and Bader charges (143 atoms): 975 s on 16 vCPUs (AMD EPYC).", "r²SCAN relaxation of the perfect cell in VASP, with core levels and Bader charges (144 atoms): 341 s on 16 vCPUs (AMD EPYC).", "r²SCAN single point in VASP, and its Bader charges in critic2, 2 runs (143 to 144 atoms): 274 to 346 s each on 16 vCPUs (AMD EPYC).", "r²SCAN single points without a core hole and with each, in VASP, from a semilocal warm-up, 3 runs (143 to 144 atoms): 580 to 891 s each on 16 vCPUs (AMD EPYC).", "HSE06 single point without a core hole, in VASP, from a semilocal warm-up, 2 runs (143 to 144 atoms): 1,096 to 1,228 s each on 16 vCPUs (AMD EPYC, Intel Xeon).", "HSE06 single point with a core hole, in VASP, from a semilocal warm-up, 5 runs (143 to 144 atoms): 1,245 to 1,667 s each on 16 vCPUs (AMD EPYC, Intel Xeon).", "PBEsol single points without a core hole and with each, in VASP, from a semilocal warm-up, 3 runs (143 to 144 atoms): 370 to 635 s each on 16 vCPUs (AMD EPYC).", "PBEsol single point without a core hole, in VASP, from a semilocal warm-up (144 atoms): 222 s on 16 vCPUs (AMD EPYC)."]}